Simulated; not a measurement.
{"property": "how strain changes a point defect's energies", "host": "bcc Nb", "formula": "Nb", "defect": "W on a site of Nb", "symbol": "W_Nb", "method": "Plane-wave PAW DFT, in a supercell of 128 sites with 6×6×6 k-points, Methfessel–Paxton smearing of 0.2 eV and the defect's own symmetry, at 0 K and without vibrations, dispersion or spin–orbit coupling. It started on that site and was rattled and relaxed, and no other site was searched. PBEsol relaxed the atoms to 0.005 eV/Å without strain, and to 0.01 at each strain of the series. r²SCAN and RPBE each moved the atoms again, without strain. Each method has its own lattice and elastic constants, and its cutoff's middle is 390 eV in PBEsol, 450 eV in r²SCAN and 390 eV in RPBE. Each relaxed cell was searched for lower electronic states of that symmetry. A strained one starts from the unstrained structure and magnetic order, so another form may come lower under strain. Dipoles come from the stress less the perfect supercell's, averaged over the defect's own symmetry.", "known_error": "On about 4×4×4 k-points the main method (PBEsol, or RPBE in Fe, Co and Ni) missed 63 measured volumes of solutes and vacancies in elemental metals by just over 25% of their mean size on average, with every clear sign right, which narrowly fails a mark that was set beforehand. It was worst in iron and for both vacancies that were checked, whose contractions came out about twice the measured ones. No compound was checked. The series' departures from straight lines depend on the k-mesh, and are unsure.", "definitions": "Strain and stress are positive in tension. The conventional cell's a lies along x and its b in the plane of x and y, and tensors are listed as xx, yy, zz, yz, xz and xy. The elastic dipole is minus the formation energy's slope in the strain, with the atoms' chemical potentials fixed. The relaxation volume is that energy's slope in the pressure, where 1 Å³ is 6.24 meV/GPa. It's the crystal's change of volume at a fixed number of sites. An atom's listed neighbours are only its nearest, and may leave out bonds that are over about a tenth longer. Under biaxial strain the crystal is a film on the named plane with a free face, and under uniaxial stress a bar along the named direction with free sides, both by linear elasticity.", "notes": ["PBEsol's C44 for niobium is about half the measured one.", "In PBEsol the program doubted the state or energy of the defect (unfinished search for lower states)."], "host_crystal": {"space_group": "Im-3m", "a_b_c_Å": {"PBEsol": [3.271, 3.271, 3.271], "r²SCAN": [3.303, 3.303, 3.303], "RPBE": [3.329, 3.329, 3.329]}, "volume_per_atom_Å3": {"PBEsol": 17.51, "r²SCAN": 18.02, "RPBE": 18.45}, "bulk_modulus_GPa": {"PBEsol": 182, "r²SCAN": 175, "RPBE": 163}, "elastic_constants_in_PBEsol_GPa": {"C11": 265, "C12": 141, "C44": 15}}, "structure_in_PBEsol": {"point_group_within_0.04_Å": "m-3m", "in_words": "One W has 8 Nb at 2.80 Å, and lies on a site of Nb, which in the perfect crystal has 8 neighbours at a mean 2.83 Å.", "nearest_atoms_Å": ["W 0.00 0.00 0.00", "Nb 1.62 1.61 -1.62", "Nb -1.62 -1.61 1.61", "Nb -1.61 -1.61 -1.62", "Nb -1.61 1.62 -1.61", "Nb 1.62 1.61 1.62", "Nb 1.62 -1.62 -1.62", "Nb 1.61 -1.62 1.61", "Nb -1.62 1.62 1.62"]}, "elastic_dipole_eV": {"PBEsol": [-2.6, -2.6, -2.6, 0.0, 0.0, 0.0], "r²SCAN": [-2.8, -2.8, -2.8, 0.0, 0.0, 0.0], "RPBE": [-2.6, -2.6, -2.6, 0.0, 0.0, 0.0]}, "relaxation_volume_Å3": {"PBEsol": -2.2, "r²SCAN": -2.6, "RPBE": -2.6}, "slopes_of_the_formation_energy": {"meV_per_%_of_biaxial_strain": {"(1 1 0)": {"PBEsol": 12, "r²SCAN": 13, "RPBE": 14}}, "meV_per_%_of_strain_under_uniaxial_stress": {"[1 0 0]": {"PBEsol": 8, "r²SCAN": 8, "RPBE": 8}}}, "agreement_of_the_methods": "Each of the defect's volumes and slopes has 3 methods. Of the 3 that aren't close to zero, they agree on every sign, and their range is a median 10% of the largest size.", "series_in_PBEsol": {"hydrostatic_pressure": {"volume_change_%": [-1.5, 0.0, 1.5], "pressure_GPa": [2.82, 0.0, -2.65], "defect": {"change_in_formation_energy_meV": [-38, 0, 39], "mean_distance_from_W_to_its_8_nearest_Nb_Å": [2.787, 2.798, 2.81]}}, "biaxial_strain_on_(1 1 0)": {"strain_%": [-2.0, -1.0, 0.0, 1.0, 2.0], "stress_GPa": [-2.98, -1.47, 0.0, 1.09, 1.8], "volume_change_per_unit_strain": 0.49, "defect": {"change_in_formation_energy_meV": [-15, -10, 0, 14, 34], "mean_distance_from_W_to_its_8_nearest_Nb_Å": [2.792, 2.795, 2.798, 2.802, 2.807]}}, "uniaxial_stress_along_[1 0 0]": {"strain_%": [-1.0, 0.0, 1.0], "stress_GPa": [-1.64, 0.0, 1.69], "volume_change_per_unit_strain": 0.3, "defect": {"change_in_formation_energy_meV": [-8, 0, 8], "mean_distance_from_W_to_its_8_nearest_Nb_Å": [2.796, 2.798, 2.8]}}}, "run_times": ["PBEsol relaxation, in the DFT code (128 atoms): 275 s on 32 vCPUs (AMD EPYC 9755).", "PBEsol relaxation and search for lower states of the perfect supercell, in the DFT code (128 atoms): 96 s on 32 vCPUs (AMD EPYC).", "PBEsol relaxation and search for lower states, in the DFT code, in which at least one calculation stopped for want of memory, 2 runs (128 atoms): 790 to 1,691 s each on 32 vCPUs (AMD EPYC, Intel Xeon).", "PBEsol relaxations and searches for lower states under strain of the perfect supercell, in the DFT code, 3 runs (128 atoms): 195 to 1,196 s each on 32 vCPUs (AMD EPYC).", "PBEsol relaxations and searches for lower states under strain, in the DFT code, in which at least one calculation stopped for want of memory, 6 runs (128 atoms): 334 to 6,660 s each on 32 vCPUs (AMD EPYC, Intel Xeon).", "r²SCAN relaxation and search for lower states of the perfect supercell, in the DFT code (128 atoms): 121 s on 32 vCPUs (AMD EPYC).", "r²SCAN relaxation and search for lower states, in the DFT code (128 atoms): 694 s on 32 vCPUs (AMD EPYC 9755).", "RPBE relaxation and search for lower states of the perfect supercell, in the DFT code (128 atoms): 129 s on 32 vCPUs (AMD EPYC).", "RPBE relaxation and search for lower states, in the DFT code (128 atoms): 378 s on 32 vCPUs (AMD EPYC 9755)."]}